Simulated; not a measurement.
{"formula": "LiNiF4", "space_group": "P2_1/c", "property": "magnetic ground state among collinear orders", "method": {"name": "r²SCAN+U (U = 2.4 eV on Ni)", "program": "dft", "known_error": "On oxides and halides with a U in our tests, it told rightly whether a magnet has a net moment or is an antiferromagnet in 158 of 184, missed measured ordered moments by 0.3 μB on average, and gave an order to 10 of 11 that really have none. Its competing phases and elements may have used any of our builds. Put on one zero, their energies agreed within 0.13 meV per atom in nine of ten, but about one magnetic run in fifty ended in another state."}, "notes": ["The moments are spins alone, and a site's is that within a sphere whose radius is about 0.4 of its atom's shortest bond.", "A label such as F1 counts that element's sites, in the structure's order.", "In our tests on five chlorides and bromides, the gap in r²SCAN with a U was up to 1.5 eV too narrow. We have tested no fluoride, whose gap may be several eV too narrow."], "caution": "Some of these results are doubtful; see the notes after them.", "values": {"magnetic_order": "ferromagnetic", "kind_of_order_is_decided_in_this_method": false, "net_moment_μB_per_formula_unit": 1.0, "magnetisation_T": 0.19, "site_moments_μB": {"Ni": 0.97, "F1": -0.04}, "list_of_orders": [{"order": "parallel spins", "energy_meV_per_magnetic_atom": 0}, {"order": "spins opposed in none of the Ni–Ni pairs at 3.55 Å, all at 5.33 Å and none at 5.46 Å", "energy_meV_per_magnetic_atom": 0.2}, {"order": "spins opposed in 1/4 of the Ni–Ni pairs at 3.55 Å, half at 5.33 Å and half at 5.46 Å", "energy_meV_per_magnetic_atom": 5.4}, {"order": "spins opposed in half of the Ni–Ni pairs at 3.55 Å, all at 5.33 Å and all at 5.46 Å", "energy_meV_per_magnetic_atom": 8.0}, {"order": "spins opposed in all of the Ni–Ni pairs at 3.55 Å, none at 5.33 Å and none at 5.46 Å", "energy_meV_per_magnetic_atom": 15.0}]}, "structure": {"cell": {"a": 5.329, "b": 4.53, "c": 5.463, "beta": 112.94}, "sites": [["Li", "2a", 0, 0, 0], ["Ni", "2d", 0.5, 0, 0.5], ["F", "4e", 0.1748, 0.1781, 0.3611], ["F", "4e", 0.3566, 0.7205, 0.65]], "relaxed_in": "r²SCAN+U (U = 2.4 eV on Ni)", "starting_structure": "a calculated one from the Open Quantum Materials Database"}, "ground_state": {"method": "r²SCAN+U", "program": "dft", "energy_above_hull_meV_per_atom": 4}, "notes_on_the_results": {"notes": ["By their coarse meshes of k-points, the list's energies can be several meV off.", "The magnetic order is undecided, since the lowest states are too close to rank with confidence. One of them has opposed spins and no net moment, and the values are for another.", "This is the lowest state found from 12 collinear starts. The list's distances and energies, per Ni, are from rougher runs with fewer k-points, on the structure relaxed from parallel spins. With the full k-points, and relaxed only where that promised a gain, the best other state lies 0.2 meV per Ni higher. The gap depends on the order: in r²SCAN+U and on the same k-points, another state, with opposed spins and no net moment, has a gap that is 0.16 eV wider. The list leaves out further states, from +8.1 up.", "The electrons with a U may settle in several states, and this is the lowest that a search found in this cell. A run that starts from free atoms' orbitals, with high parallel spins, ends instead in another insulating state with moments of 2.2 μB. That lies 59 meV per atom above the lowest state that a search of the orbitals finds, with both on a starting guess that a learned potential had relaxed and DFT hadn't."]}}